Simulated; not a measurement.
{"series": "W adatoms on Ir(111), under strain", "what_changes": "the biaxial strain", "about": "These values are gathered from the members' own records, and the series may have further members that aren't given here. A pair of members is compared in the methods that have both. The methods disagree on it if two put it in opposite orders, each by more than any stated margin, and it's otherwise too close to tell if one is within that margin. Signs are counted likewise. A percentage is null where the mean size is within the margin. Agreement between methods doesn't show that they're right.", "quantities": [{"quantity": "barrier for hopping, in the easiest direction, in eV", "methods_and_checks": [{"for": ["3% of biaxial compression", "1.5% of biaxial compression", "1.5% of biaxial tension", "3% of biaxial tension"], "about": "Plane-wave PAW in the DFT code. Sites and paths were searched on a learned potential that was corrected to each member's first method, and were converged in every semilocal one, while any hybrid's values are single points. A barrier for hopping is the highest saddle on the lowest route that was found from the adatom's lowest site to a copy of it, less that site's energy. On flat faces, mostly of metals, r²SCAN+rVV10's barriers have a median error of 26% against 87 measurements, which misses our mark of 20%. No strained, capped, alloyed or partly covered metal was among them."}, {"for": ["no strain"], "about": "Plane-wave PAW in the DFT code. Sites and paths were searched on a learned potential that was corrected to each member's first method, and were converged in every semilocal one, while any hybrid's values are single points. A barrier for hopping is the highest saddle on the lowest route that was found from the adatom's lowest site to a copy of it, less that site's energy. On flat faces, mostly of metals, r²SCAN+rVV10's barriers have a median error of 26% against 87 measurements, which misses our mark of 20%."}], "members": [{"member": "3% of biaxial compression", "r²SCAN+rVV10": 0.574, "PBEsol": 0.582, "RPBE": 0.57}, {"member": "1.5% of biaxial compression", "r²SCAN+rVV10": 0.639, "PBEsol": 0.646, "RPBE": 0.626}, {"member": "no strain", "r²SCAN+rVV10": 0.668, "PBEsol": 0.68, "RPBE": 0.651}, {"member": "1.5% of biaxial tension", "note": "Its own record lists a doubt.", "r²SCAN+rVV10": 0.679, "PBEsol": 0.69, "RPBE": 0.658}, {"member": "3% of biaxial tension", "note": "Its own record lists a doubt.", "r²SCAN+rVV10": 0.699, "PBEsol": 0.702, "RPBE": 0.671}], "agreement": {"margin": 0.02, "all methods": {"on_each_member's_sign": {"agree": 5, "disagree": 0}, "on_each_pair's_order": {"agree": 7, "disagree": 0, "too_close_to_tell": 3}}, "PBEsol against r²SCAN+rVV10": {"on_each_member's_sign": {"agree": 5, "disagree": 0}, "on_each_pair's_order": {"agree": 8, "disagree": 0, "too_close_to_tell": 2}, "mean_difference": 0.0082, "mean_absolute_difference_as_percent_of_the_mean_size": 1.3, "mean_absolute_difference_in_changes_between_members_as_percent_of_their_mean_size": 7.6}, "RPBE against r²SCAN+rVV10": {"on_each_member's_sign": {"agree": 5, "disagree": 0}, "on_each_pair's_order": {"agree": 7, "disagree": 0, "too_close_to_tell": 3}, "mean_difference": -0.0166, "mean_absolute_difference_as_percent_of_the_mean_size": 2.5, "mean_absolute_difference_in_changes_between_members_as_percent_of_their_mean_size": 19.3}}}, {"quantity": "adsorption energy, in eV", "methods_and_checks": ["Plane-wave PAW in the DFT code. Sites and paths were searched on a learned potential that was corrected to each member's first method, and were converged in every semilocal one, while any hybrid's values are single points. An adsorption energy is from the clean slab and the free atom, and is negative where the atom binds. Against 26 measured adsorption energies of metal atoms, nearly all on metals, r²SCAN+rVV10's median error is 26% (0.53 eV; always guessing the measured median gives 15%), and it binds too strongly in 21. That misses our mark of 10%."], "members": [{"member": "3% of biaxial compression", "r²SCAN+rVV10": -6.119, "PBEsol": -6.873, "RPBE": -5.678}, {"member": "1.5% of biaxial compression", "r²SCAN+rVV10": -6.413, "PBEsol": -7.165, "RPBE": -5.911}, {"member": "no strain", "r²SCAN+rVV10": -6.661, "PBEsol": -7.414, "RPBE": -6.13}, {"member": "1.5% of biaxial tension", "note": "Its own record lists a doubt.", "r²SCAN+rVV10": -6.94, "PBEsol": -7.674, "RPBE": -6.39}, {"member": "3% of biaxial tension", "note": "Its own record lists a doubt.", "r²SCAN+rVV10": -7.288, "PBEsol": -7.994, "RPBE": -6.699}], "agreement": {"margin": 0.02, "all methods": {"on_each_member's_sign": {"agree": 5, "disagree": 0}, "on_each_pair's_order": {"agree": 10, "disagree": 0}}, "PBEsol against r²SCAN+rVV10": {"on_each_member's_sign": {"agree": 5, "disagree": 0}, "on_each_pair's_order": {"agree": 10, "disagree": 0}, "mean_difference": -0.74, "mean_absolute_difference_as_percent_of_the_mean_size": 11.1, "mean_absolute_difference_in_changes_between_members_as_percent_of_their_mean_size": 4.0}, "RPBE against r²SCAN+rVV10": {"on_each_member's_sign": {"agree": 5, "disagree": 0}, "on_each_pair's_order": {"agree": 10, "disagree": 0}, "mean_difference": 0.523, "mean_absolute_difference_as_percent_of_the_mean_size": 7.8, "mean_absolute_difference_in_changes_between_members_as_percent_of_their_mean_size": 12.0}}}]}